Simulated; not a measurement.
{"film": "Ni", "face": "Ni(111)", "precursor": "NiCl2", "co_reactants": ["(CH3)2NNH2"], "about": "A calculated cycle of thermal atomic layer deposition (ALD), in growth on one face of the film itself, so it says nothing of nucleation on another material. Its values are calculated, and use a measurement only where they say so. The precursor and the process may never have been tried, and volatility wasn't calculated. * marks an adsorbed species, (g) a gas and (s) a solid. Formulas show which atoms are joined, and no multiple bonds.", "caveat": "In rev-vdW-DF2's tests of this slab with Cl, CO and an adatom, a finer k-mesh than the energies' moved an energy of adsorption by up to 0.01 eV (0.8%), a wider cell (where the site was the same) by 0.007 eV (0.4%), and more held layers by 0.01 eV (0.6%), where the percentages are of those energies' mean size. r²SCAN+rVV10 makes the clean slab a stronger magnet than rev-vdW-DF2 does (0.81 μB an atom against 0.65), and can stand apart on it: counted from CH₄ and H₂, it puts a C atom 0.48 eV higher, against at most 0.13 on the pure metals without spin.", "series": ["Thermal ALD on Ni(111) with (CH3)2NNH2, in which the metal's precursor changes", "Thermal ALD on Ni(111) from NiCl2, in which the co-reactant changes", "Thermal ALD from NiCl2 and (CH3)2NNH2, in which the film or its face changes"], "conditions": "NiCl2 at 10 Pa for 2 s, then (CH3)2NNH2 at 100 Pa for 10 s, each followed by 5 s in vacuum. Single NiCl2 units are in equilibrium with larger molecules, which are taken to land as such units with no barrier.", "method": {"slab": "The slab was cut from the crystal at rev-vdW-DF2's lattice (a = 3.497 Å), and is 6.1 Å thick, with its lowest 50% of atoms held. It's a magnet in rev-vdW-DF2, with up to 0.7 μB on an atom, and the learned potentials that proposed its structures take no spin.", "dft": "Plane-wave PAW DFT in our DFT code. Each adsorbed fragment and each step was calculated alone on a slab about 11 to 14 Å wide. Learned potentials proposed poses and paths, and rev-vdW-DF2 gave the structures and the adsorbates' harmonic vibrations. r²SCAN+rVV10, optB88-vdW and RPBE are single points on those. optB88-vdW is close kin to rev-vdW-DF2, so their agreement shows little. RPBE has no dispersion, and can leave a molecule unbound on those structures, which acts as a false barrier to its landing, so its kinetics means little for bulky precursors.", "network": "The steps were listed by rule: the loss of each ligand, the scissions of small fragments, chosen transfers of H and of ligands, and the ways to volatile products. A step outside that list may be faster. A metal complex or silane that any of our cycles doses is taken only in the pose in which it lands, even where a step makes it on the face. Some have a form that is lower by 0.2 to about 2 eV, so such a step can be far too slow. A larger ligand breaks down only by the one or two routes that a rough search with the learned potential PET-MAD found easiest, and takes H in one order. That choice matters: for one Ru precursor, adding other cycles' carbon fragments cut the growth 7 to 600 times, and the precursor's own deposition thousands of times.", "rates": "Harmonic transition-state theory, on the adsorbates' own modes less a saddle's lowest, with those under 50 cm⁻¹ raised to that, and ideal gases with their full entropy. There's no tunnelling, and equivalent paths count once. Diffusion and a molecule's landing in its adsorbed state are assumed to have no barrier. An atom joins or leaves a solid, with no barrier, as a bare adatom. On a flat face a lone one usually lies well above the solid, so the last ligand may leave more easily at a real step or island. A metal atom can also do so with one of the face's O, as at a kink, and in a further run with one halogen. Either can give etching, which may or may not be real. Where DFT's layers of a compound film's own elements, or of Al or Zn, gather into islands, atoms also pass straight between those and the solids, which can speed etching as well as growth, though a step's values are a lone adatom's. Other atoms first have to leave theirs.", "simulation": "Our own mean-field rate equations, with 15 sites a nm² and nothing fitted to measurements, ran from the clean face for up to 100 cycles. Residues can go on building up for thousands, so even a growth that isn't marked as still changing may later fall, or stop. By-products never return, one with a metal, Si or B but no C or H leaves no faster than its vapour pressure in that functional allows (where it isn't also a reactant, and the calculated solids and 100 Pa of O2 can make it up; RPBE's is often many powers of ten above the others', and can give false etching), and the face keeps its structure. In a cycle, residues stay on top and block the face, and a solid that their chemical potentials favour is only noted. The precursor was also run by itself, on the steps that all its cycles on this face share, and once more with its metal's carbides, nitrides, oxides and phosphides free to grow and one atomic layer of the film within reach. Any carbon of its own can also become graphite, with no barrier, in a third such run, and in no other. In those three its own O, and its N except on a nitride, are crowded as its other fragments are. No other solid has a surface of its own, so the model can miss the growth of an oxide that ends a real window. The cycles ended sooner only where they repeated exactly, or were very slow to integrate. Any others are marked as still changing if their deposit varied by over 5% plus 0.005 atoms a nm² in the last 30, unless they swing. A swing's mean can depend on the time steps. Bare foreign adatoms that are under 1e-20 a site name no solid, unless the face also holds islands of them, or bare carbon chains.", "crowding": "A fragment's binding weakens as in DFT's layers of it, or of one with the same two or more atoms other than H, and steeply beyond the densest, which a small cell can make too sharp for a large ligand. Any other, and NH3, is raised by the layer's spreading pressure times its van der Waals footprint, and if it's volatile by at most its binding. Any attraction in DFT's layers is left out, unless single atoms gather into islands. A gas with a calculated vapour pressure counts as volatile above 1e-4 Pa, a sharp switch that can itself start or stop the growth. Only this cycle's own layers lend their curves, so another cycle on this face may crowd the same fragment differently. A molecule that may lie on top of the layer takes almost no room, so one that evaporates slowly can pile up past a layer. A metal complex's saddle is raised as its reactants are, and any other by the mean of its two sides. There are no hydrogen bonds between unlike species, so NH3 and H2O are hindered too much. In 5678 of our rev-vdW-DF2 calculations of a fragment or a saddle in a layer of another, made after this rule was chosen, the mean rise was 0.52 eV, and 0.80 eV by this rule, whose mean error was 0.50 eV (77% of the rises' mean size). 40% of those layers were of O, CO, Cl or F, and 75% on pure metals. A full layer can jam, since a step's products need their whole size in it, which can give a false lack of growth. Growth can be very sensitive to those sizes: making one residue 7% smaller cut one cycle's a hundredfold, and giving fragments that differ only in H their own sizes, in place of one, moved some onsets by over 200 K, in several functionals alike. The model also assumes that H crowds only H, that bare metal atoms crowd only each other, that a co-reactant's own O, N, halogen, Si, B, Al or Zn species crowd only each other (but for O beside a halide or oxide precursor), and that all the rest crowd each other. In DFT's layers those groups do crowd each other. The assumption stands in for a real layer's defects and for reactions on top of it, so the groups' amounts can add up to more than a real face holds. One further run has a single group. Where a layer was calculated in two cells, and its lone fragment binds more strongly in the wider one than in the narrower, that gain is left out, as is any smaller repulsion."}, "checks_against_measurements": ["This model missed our pass mark against published processes (70% of each outcome right, and temperatures within 50 K, better than guessing their median and 75% in order). So did an earlier version, whose cases guided its changes. It ran at its own doses, on flat faces, and is fitted to no case, but wasn't built blind to any. Growth counted, self-limited or not, at any temperature that the paper tried, unless one foreign solid stayed favoured. The figures are rev-vdW-DF2's. Its new cases are too few for a pass. Of 6 processes that grew the metal, it grew it in 3, but all of those are just old cases with one more dose. In 6 that grew an oxide or a nitride, it grew no metal, but nothing else either. For 7 precursors, its temperatures of decomposition were a mean 219 K from the published ones (42% of the absolute temperature; +162 K with its sign), or 120 K (23%; +40 K) if their carbon can become graphite, against 85 K for guessing their median. Many of the published ones are only upper bounds, and one is disputed. On the old cases, which are no test of the changes, it grew the metal in 19 of the 24 that did (RPBE in 4, and rev-vdW-DF2 in 2 if every adsorbate crowds every other), and wrongly in 3 of the 11 that didn't. It was off by 78 K (16%; +58 K) in 18 lowest reported temperatures of growth, against 47 K for guessing, and by 267 K (50%; +255 K) in 8 of decomposition, or 126 K (24%; +37 K) with graphite, against 86 K. Temperatures outside 50 to 650 °C count as those ends, and without graphite 9 of the 15 precursors didn't decompose below 650 °C. Most of the processes that grew the metal burn the ligands of Ru, Rh or Ir, and none confirms the model's growth from a chloride, or of a silicide or an aluminide.", "The model also missed our pass mark on published processes for Co, Cu, Ni, Pt, W and four nitrides, with no silicide or aluminide among them. They were listed beforehand, but the model was then changed after runs on closely related cycles, and a few weren't calculated. In rev-vdW-DF2 it grew the metal in 13 of 15 that did (7 if every adsorbate crowds every other, and 4 in RPBE), though two of those were only a Cu precursor's own decomposition. The count stayed at 13 until more of nitrogen's steps were added, which made it 14, but that came after these results had been seen, so the gain is no test. It grew the metal in just 2 of 12 more that had been set aside as poorer tests. It grew a conducting nitride in 2 of 10 that did, and only from 450 °C. Of 28 that gave an oxide, another nitride or nothing, it wrongly grew the conductor in 11 (4 with that crowding), and nothing in 14. With O₂ or O₃ as the only co-reactant, all 12 processes of Co, Cu, Ni and W really gave oxides, but it gave the metal in 7. It was off by a mean 122 K (23% of the absolute temperature; +89 K with its sign) in 11 lowest reported temperatures of growth, most of all on the nitrides, against 79 K for guessing their median. In 11 temperatures of decomposition, many only bounds and none on Cu or Ni, it was off by 264 K (51%; +264 K), or 135 K (26%; +84 K) with graphite, against 66 K. Those figures count as 650 °C the 2 that didn't grow below that, and the 7 that didn't decompose (1 with graphite).", "Against the tabulated enthalpies of 26 whole reactions of 12 precursors (halides, carbonyls and RuO₄), for each molecule of precursor, the mean absolute error was 1.57 eV (47% of the mean size) in rev-vdW-DF2, 1.59 (47%) in r²SCAN+rVV10, 1.94 (57%) in optB88-vdW and 1.76 (52%) in RPBE. Every one was too far uphill in every method, so the methods' spread doesn't show this error. VASP repeated three of them in all but RPBE, and was a further 0.05 to 0.36 eV uphill (2% to 13% of the error). In rev-vdW-DF2, 93 differences between them of over 0.3 eV (5.1 on average) were 15% off, and 95% had the right sign. So rev-vdW-DF2 missed our pass mark (0.5 eV and 15%). For 3 that burn two precursors' ligands, the mean absolute error was 5.53 eV (8.9% of the mean size) in rev-vdW-DF2, 4.46 (7.1%) in r²SCAN+rVV10, 5.67 (9.1%) in optB88-vdW and 4.88 (7.8%) in RPBE. So rev-vdW-DF2 missed our pass mark (the same).", "Against 15 barriers of small molecules on Ru, Rh, Ir and NiAl, derived from measurements (three are those of functionals that match molecular beams, one of them RPBE), the mean absolute error was 0.41 eV (46% of the mean size) in rev-vdW-DF2, 0.50 (55%) in r²SCAN+rVV10, 0.35 (39%) in optB88-vdW and 0.16 (18%) in RPBE. On average rev-vdW-DF2 put the 7 from the gas 0.56 eV (77%) too low, the 5 splittings on the surface 0.29 eV (31%) too low and the 3 recombinations 0.28 eV (22%) too high. In rev-vdW-DF2, 29 differences between them of over 0.2 eV (0.87 on average) were 58% off, and 86% had the right sign. So rev-vdW-DF2 missed our pass mark (0.2 eV and 25%, with differences under 50% off and 85% right in sign). RPBE met it. Trends between faces are barely tested. No measured case had a halogen, a precursor or a large ligand, or was on Mo or a silicide.", "Against 9 binding energies of H, O and small molecules on Ru, Rh and Ir, derived from measurements, the mean absolute error was 0.33 eV (29% of the mean size) in rev-vdW-DF2, 0.49 (43%) in r²SCAN+rVV10, 0.33 (29%) in optB88-vdW and 0.29 (25%) in RPBE. In rev-vdW-DF2, all of them were too strong. RPBE's error is mostly that of NH₃ and two alkanes, which it binds too weakly or not at all. In rev-vdW-DF2, 7 differences between them of over 0.2 eV (0.61 on average) were 25% off, and 100% had the right sign. So rev-vdW-DF2 missed our pass mark (0.2 eV and 25%, with differences under 50% off and 85% right in sign). Trends between faces are barely tested. No measured case had a halogen, a precursor or a large ligand, or was on Mo or a compound."], "this_network": {"fragments": 54, "steps": {"with a saddle": 86, "with an estimated top": 2, "dropped, since a fragment of theirs falls apart by itself": 1, "left out for want of a value": 1}, "layers": 12, "left_out": ["NH3* + Cl* → NH2* + HCl*"]}, "how_steps_are_given": "Each functional's list is the reaction energy and the barrier (electronic, in eV), and log10 of the rate constant per second at 200, 300 and 400 °C. All are for the bare face, and count from reactants that lie apart, so crowding changes them. A rate is the constant times each reactant's coverage, and a landing's is for one site at its dose's pressure. The bonds and the prefactor are rev-vdW-DF2's, and the prefactor goes with the electronic barrier at 300 °C. The lists of fastest steps rank only scissions, chosen transfers and desorption, and not additions or most other reverse steps, which may be faster.", "cycle": {"simulation": "rev-vdW-DF2's at 325 °C", "outcome": "unlimited growth", "its last cycle's balance for each Ni atom, to two figures, without traces but with side reactions, which an endless supply of gas can make huge": "0.051 [NiCl2]2(g) + 0.9 NiCl2(g) + 0.077 (CH3)2NNH2(g) → Ni(s) + 0.77 Cl2(g) + 0.14 HCN(g) + 0.47 HCl(g)", "doubt": "For its gases to leave at 325 °C, the model's crowding has to weaken their binding: Cl2's by at least 2.4 eV. On a real face they may stay, or react in another way.", "route": "One closed route along that cycle's net flows, for one unit of Ni. Others run beside it, so its net reaction needn't be the balance. By rev-vdW-DF2's free energies, about 1e-3 Pa of each by-product would stop it, and the model lets none build up. On balance this route takes up no (CH3)2NNH2.", "net": {"reaction": "NiCl2(g) → Ni(s) + Cl2(g)", "electronic energy, and free energy at 200, 300 and 400 °C with each gas at 1 bar, in eV": {"rev-vdW-DF2": [0.29, 0.48, 0.52, 0.56], "r²SCAN+rVV10": [0.85, 1.03, 1.07, 1.11], "optB88-vdW": [0.4, 0.59, 0.63, 0.67], "RPBE": [0.85, 1.04, 1.08, 1.12]}, "agreement": "The functionals agree on the sign at 300 °C, where they differ by up to 0.56 eV, or 68% of its mean size.", "by_other_methods": {"about": "Enthalpy at 298 K, partly from measurement. The gases and the solid's free atoms are in each method, in Gaussians, with rev-vdW-DF2's vibrations. The atoms condense by their elements' measured enthalpies of sublimation (CRC Handbook, 2000), and a compound forms from its elements in rev-vdW-DF2. It has no spin–orbit coupling, whose lowering of a heavy atom would put deposition further downhill. No rate or simulation uses it. Against the tabulated enthalpies of 12 reductions of gaseous halides and oxides by H₂, the mean absolute error was 0.46 eV (20% of the mean size) in ωB97M-V, 0.55 (23%) in ωB97M(2) and 0.35 (15%) in CCSD(T). So ωB97M-V missed our pass mark (0.5 eV and 15%). On the 26 reactions by which the slabs' methods were checked, the mean absolute error was 0.72 eV (21% of the mean size) in ωB97M-V, 0.85 (25%) in ωB97M(2) and 0.32 (9.4%) in CCSD(T). On the 3 that burn ligands, the mean absolute error was 1.68 eV (2.7% of the mean size) in ωB97M-V, 1.68 (2.7%) in ωB97M(2) and 0.32 (2.1%) in CCSD(T) (on the 1 that gave a value). No scored case had Rh or Ir. The double hybrid ωB97M(2) can break down on Ni and Co complexes: it gives 4.0 eV for Ni(CO)4 → Ni + 4 CO, over twice CCSD(T)'s 1.9. No scored case had Co.", "enthalpy_at_25_°C_eV": {"CCSD(T)": 0.78, "ωB97M-V": 0.69, "ωB97M(2)": 0.96}}}, "doses": [{"dose": "NiCl2", "sum": "NiCl2(g) → Ni(s) + Cl2(g)", "steps": [{"step": "NiCl2(g) → NiCl2*", "rev-vdW-DF2": [-3.18, 0.0, 3.4], "r²SCAN+rVV10": [0.0], "optB88-vdW": [-3.14, 0.0, 3.5], "RPBE": [-1.83, 0.0, 3.9]}, {"step": "NiCl2* → NiCl* + Cl*", "rev-vdW-DF2": [0.14, 0.32, 9.3, 9.8, 10.3], "r²SCAN+rVV10": [0.07, 0.27, 9.8, 10.3, 10.6], "optB88-vdW": [0.14, 0.32, 9.3, 9.9, 10.3], "RPBE": [0.12, 0.31, 9.4, 10.0, 10.4], "bonds_at_the_saddle": "Ni–Cl 2.81 Å", "log10_prefactor": 12.7}, {"step": "NiCl* → Ni* + Cl*", "rev-vdW-DF2": [0.01, 0.23, 9.9, 10.4, 10.7], "r²SCAN+rVV10": [-0.02, 0.14, 10.9, 11.2, 11.4], "optB88-vdW": [0.05, 0.28, 9.5, 10.0, 10.4], "RPBE": [0.12, 0.37, 8.5, 9.1, 9.6], "bonds_at_the_saddle": "Ni–Cl 2.77 Å", "log10_prefactor": 12.4}, {"step": "2 Cl* → Cl2(g)", "note": "No minimum was found for Cl2*, whose pieces stand for it.", "rev-vdW-DF2": [4.49, 4.49, -31.2, -23.0, -17.3], "r²SCAN+rVV10": [5.29, 5.29, -39.7, -30.1, -23.3], "optB88-vdW": [4.47, 4.47, -31.0, -22.8, -17.1], "RPBE": [3.5, 3.5, -20.7, -14.3, -9.9], "log10_prefactor": 16.5}, {"step": "Ni* → Ni(s)", "reaction_energy_eV": {"rev-vdW-DF2": -1.17, "r²SCAN+rVV10": -1.26, "optB88-vdW": -1.11, "RPBE": -1.05}}]}]}, "competing_reactions": {"fastest_steps_of_each_reactant_and_ligand": {"NiCl2*": [{"step": "NiCl2* → NiCl* + Cl*", "values": "as above"}, {"step": "NiCl2* + H* → NiCl* + HCl*", "note": "Its top is the highest of several saddles.", "rev-vdW-DF2": [1.83, 1.87, -5.4, -1.8, 0.7], "r²SCAN+rVV10": [2.04, 2.1, -7.9, -3.9, -1.1], "optB88-vdW": [1.77, 1.78, -4.5, -1.0, 1.4], "RPBE": [1.53, 1.53, -1.3, 1.8, 3.9], "bonds_at_the_saddle": "Ni–Cl 3.53 Å, Cl–H 1.30 Å", "log10_prefactor": 14.6}, {"step": "NiCl2* → NiCl2(g)", "rev-vdW-DF2": [3.18, 3.18, -16.5, -10.7, -6.7], "r²SCAN+rVV10": [-17.1, -11.3, -7.2], "optB88-vdW": [3.14, 3.14, -16.1, -10.4, -6.4], "RPBE": [1.83, 1.83, -2.2, 1.1, 3.3], "log10_prefactor": 17.2}], "(CH3)2NNH2*": [{"step": "(CH3)2NNH2* → CH3N(CH2)NH2* + H*", "rev-vdW-DF2": [-0.1, 0.77, 6.6, 7.7, 8.6], "r²SCAN+rVV10": [-0.17, 0.9, 5.2, 6.6, 7.6], "optB88-vdW": [-0.01, 0.85, 5.7, 7.0, 8.0], "RPBE": [0.12, 0.79, 6.3, 7.5, 8.4], "bonds_at_the_saddle": "C–H 1.57 Å", "log10_prefactor": 14.5}, {"step": "(CH3)2NNH2* → (CH3)2NNH2(g)", "rev-vdW-DF2": [1.42, 1.42, 3.5, 6.0, 7.6], "r²SCAN+rVV10": [1.64, 1.64, 1.2, 4.0, 6.0], "optB88-vdW": [1.47, 1.47, 3.0, 5.5, 7.3], "RPBE": [0.17, 0.17, 13.0, 13.1, 13.1], "log10_prefactor": 18.4}]}, "the_precursor_alone": {"about": "One dose and purge of the precursor on the clean face at 400 °C, in rev-vdW-DF2's simulation.", "gases_given_off_less_taken_up_per_nm2": {"NiCl2(g)": -6.2, "Cl2(g)": 2.3, "[NiCl2]2(g)": -0.019}, "left_on_each_nm2": {"Cl*": 7.7}, "doubt": "For its gases to leave at 400 °C, the model's crowding has to weaken their binding: Cl2's by at least 2.2 eV. On a real face they may stay, or react in another way.", "one_of_its_routes": "NiCl2(g) → Ni(s) + 2 Cl*", "steps": [{"step": "NiCl2(g) → NiCl2*", "values": "as above"}, {"step": "NiCl2* → NiCl* + Cl*", "values": "as above"}, {"step": "NiCl* → Ni* + Cl*", "values": "as above"}, {"step": "Ni* → Ni(s)", "values": "as above"}]}, "by_thermodynamics": {"about": "Each reactant's most favourable overall reaction by itself or with the film, whatever its rate, among the calculated solids and this network's gases, by rev-vdW-DF2's free energy at 300 °C.", "NiCl2": {"reaction": "NiCl2(g) → NiCl2(s)", "electronic energy, and free energy at 200, 300 and 400 °C with each gas at 1 bar, in eV": {"rev-vdW-DF2": [-2.03, -1.04, -0.84, -0.64], "r²SCAN+rVV10": [-2.61, -1.61, -1.41, -1.22], "optB88-vdW": [-2.18, -1.18, -0.99, -0.79], "RPBE": [-0.91, 0.09, 0.29, 0.48]}, "agreement": "The functionals disagree on the sign at 300 °C, where they differ by up to 1.70 eV, or 193% of its mean size."}, "(CH3)2NNH2": {"reaction": "(CH3)2NNH2(g) → N2(g) + 2 CH4(g)", "electronic energy, and free energy at 200, 300 and 400 °C with each gas at 1 bar, in eV": {"rev-vdW-DF2": [-1.71, -3.26, -3.54, -3.81], "r²SCAN+rVV10": [-1.76, -3.32, -3.59, -3.87], "optB88-vdW": [-1.83, -3.38, -3.66, -3.94], "RPBE": [-2.3, -3.86, -4.13, -4.41]}, "agreement": "The functionals agree on the sign at 300 °C, where they differ by up to 0.59 eV, or 16% of its mean size."}}, "decomposition_in_the_gas": {"method": "Single points in Gaussian bases in our DFT code, on PBE0-D3(BJ) structures, for the single steps that a search with the learned potential OrbMol-v2 found likeliest. Saddles have transition-state theory's rates, and bonds that break without one a ceiling, from rejoining at every collision. The rates are for 10 Pa of the vapour in 100 Pa of N2, and are forward ones alone, so less is lost where the products rejoin. Surfaces, chains and routes of several steps aren't counted, and can be far faster. Against 5 measured rates of silanes' and aluminium alkyls' eliminations at high pressure, the rates were off by a mean factor of 18.1 in ωB97M-V, 19.8 in PBE0-D3(BJ) and 86.0 in r²SCAN-D4. As free-energy barriers, in ωB97M-V, 8 differences between them of over 0.2 eV (0.68 on average) were 29% off, and 100% had the right sign. So ωB97M-V missed our pass mark (tenfold, with differences under 50% off and 85% right in sign). No transition metal's rate was checked, nor the slowing at low pressure. These rates aren't in the simulation.", "NiCl2": {"fastest_at_400_°C": "NiCl2 → NiCl + Cl", "doubts": ["These are the rates of the route through single NiCl2 alone, and neither the vapour's rate nor a ceiling on it: at 300 °C it's mostly oligomers, which may decompose far faster by themselves."], "log10 of the calculated channels' forward rate per second at 200, 300 and 400 °C": {"ωB97M-V": [-29.8, -21.9, -16.8], "PBE0-D3(BJ)": [-31.4, -23.2, -17.9], "r²SCAN-D4": [-35.1, -26.2, -20.6], "ωB97M(2)": [-28.6, -20.9, -16.0], "CCSD(T)": [-32.5, -24.1, -18.7]}, "notes_on_the_results": {"doubts": ["The splitting of Ni2Cl4 isn't counted as decomposition. In ωB97M-V, under 0.1% of the formula units in 10 Pa are single NiCl2 at 100 °C, and 96.7% at 400 °C. The total lacks their reactions with each other, and the oligomers' own channels."]}}, "(CH3)2NNH2": {"fastest_at_400_°C": "(CH3)2NNH2 → N(CH3)2 + NH2", "log10 of a ceiling on the calculated channels' forward rate per second at 200, 300 and 400 °C": {"ωB97M-V": [-9.6, -4.9, -1.7], "PBE0-D3(BJ)": [-8.5, -4.0, -1.1], "r²SCAN-D4": [-6.3, -2.5, 0.1], "ωB97M(2)": [-10.2, -5.3, -2.0], "CCSD(T)": [-9.4, -4.7, -1.6]}}}}, "simulated_growth": {"about": "Simulated every 25 °C. Growth is the metal's atoms a nm² in the last cycle, and counts from 0.15. It's unlimited, as in chemical vapour deposition, if it's over 30 or if a dose of the precursor by itself still deposits over a quarter as much after 200 to 1,900 s of it, on the shared steps, which lack any traps or routes that this cycle's add. That deposit may then still be changing, by tenfold or more. What one reactant deposits otherwise is named at about that share, and etching is a net loss of the metal. Such rates assume an endless supply of gas. Self-limited growth needn't be saturated, since the cycle may clear the residues that stop a reactant by itself. A window is where growth is self-limited, the metal's share of the deposit is within 9 at.% of the film's, the precursor doesn't go on depositing with its residues, and no foreign solid is named. One is named only if it's favoured at the end of every dose (in unlimited growth, of the precursor's), among the elements and the incomplete set of compounds, nearly all binary, that were calculated. The face also has to hold over one atom a nm² of each of its foreign elements, even if only in whole ligands, so a solid may be favoured within a window too. Of several, the one that gains most for each of its atoms is named, though another may be more stable. Where the cycles swing, and no solid passes that test in all of them, one that passes it in over half of them is named. All four functionals put every checked deposition from a halide, a carbonyl or RuO4 too far uphill, by about half of its enthalpy's mean size, so a lack of growth, or etching, may be false even where they agree.", "doubt": "For this halide the functionals may err downhill. rev-vdW-DF2's enthalpy of NiCl2(g) → Ni(s) + Cl2(g) at 25 °C is 0.29 eV, 63% under CCSD(T)'s 0.78 (which uses the metal's measured sublimation), and optB88-vdW's is near it. So their growth, above all by the precursor alone, may be false or begin too cold. In rev-vdW-DF2 NiCl2's dose is over 10,000 times its vapour pressure at 50 to 275 °C, so it would probably just condense there. The model doesn't let it, so any growth there may be false.", "rev-vdW-DF2": {"outcomes": {"50 to 150 °C": "no growth of Ni", "175 to 225 °C": "no growth of Ni, with solid NiCl2 favoured", "250 to 300 °C": "no growth of Ni", "325 to 350 °C": "unlimited growth", "375 to 650 °C": "unlimited growth, with solid C favoured"}, "°C": [100, 150, 200, 250, 300, 350, 400], "Ni in a cycle": [0, 0, 0, 0.0059, 0.057, 0.53, 1.9], "Ni from the precursor alone": [0.02, 0, 0, 0, 0.053, 0.41, 2.3], "at_300_°C_where_the_cycles_give_no_growth": {"left_on_each_nm2": {"Cl*": 8.0, "N*": 0.32, "C2*": 0.15}, "most_limiting_step": "2 Cl* → Cl2(g), in the dose and purge of NiCl2. Its barrier on the bare face is 4.49 eV. Made ten times faster both ways, it raises the growth a few cycles later from 0.056 to 0.2, the most of 5 tried that pile up no residue. Over the last 20 of 200 more cycles the mean growth is 0.2 with that haste, and 0.053 without."}}, "r²SCAN+rVV10": {"outcomes": {"50 to 300 °C": "no growth of Ni, with solid NiCl2 favoured", "325 to 350 °C": "no growth of Ni", "375 to 400 °C": "no growth of Ni, with solid C favoured", "425 °C": "self-limited growth, with solid C favoured", "450 to 600 °C": "no growth of Ni, with solid C favoured", "625 to 650 °C": "unlimited growth, with solid C favoured"}, "°C": [100, 150, 200, 250, 300, 350, 400], "Ni in a cycle": [0, 0, 0, 0, 0, 0, 0.077], "Ni from the precursor alone": [0.013, 0, 0, 0, 0, 0, 0], "at_400_°C_where_the_cycles_give_no_growth": {"left_on_each_nm2": {"Cl*": 5.4, "C2*": 1.5, "N*": 0.41}, "most_limiting_step": "Cl* + H* → HCl*, in the dose and purge of (CH3)2NNH2. Its barrier on the bare face is 2.07 eV. Made ten times faster both ways, it raises the growth a few cycles later from 0.076 to 0.42, the most of 17 tried that pile up no residue. Over the last 20 of 200 more cycles the mean growth is 0.14 with that haste, and 0.075 without."}}, "optB88-vdW": {"outcomes": {"50 to 125 °C": "no growth of Ni", "150 to 250 °C": "no growth of Ni, with solid NiCl2 favoured", "275 to 300 °C": "no growth of Ni", "325 °C": "unlimited growth", "350 to 650 °C": "unlimited growth, with solid C favoured"}, "°C": [100, 150, 200, 250, 300, 350, 400], "Ni in a cycle": [0, 0, 0, 0, 0.033, 0.85, 1.4], "Ni from the precursor alone": [0.017, 0, 0, 0, 0.028, 0.22, 1.1], "where_the_layer_swings_from_cycle_to_cycle_so_that_the_last_ones'_mean_is_given": "375 °C", "at_300_°C_where_the_cycles_give_no_growth": {"left_on_each_nm2": {"Cl*": 8.0, "N*": 0.38, "C2*": 0.14}, "most_limiting_step": "(CH3)2NNH2* → CH3N(CH2)NH2* + H*, in the dose and purge of (CH3)2NNH2. Its barrier on the bare face is 0.85 eV. Made ten times faster both ways, it raises the growth a few cycles later from 0.033 to 0.3, the most of 15 tried that pile up no residue. Over the last 20 of 200 more cycles the mean growth is 0.58 with that haste, and 0.031 without."}}, "RPBE": {"outcomes": {"50 to 425 °C": "no growth of Ni", "450 to 475 °C": "self-limited growth", "500 to 625 °C": "no growth of Ni", "650 °C": "unlimited growth"}, "°C": [100, 150, 200, 250, 300, 350, 400], "Ni in a cycle": [0, 0, 0, 0, 0, 0, 0.027], "Ni from the precursor alone": [0, 0, 0, 0, 0, 0, 0], "at_400_°C_where_the_cycles_give_no_growth": {"left_on_each_nm2": {"Cl*": 2.6}, "most_limiting_step": "(CH3)2NNH2* → CH3N(CH2)NH2* + H*, in the dose and purge of (CH3)2NNH2. Its barrier on the bare face is 0.79 eV. Made ten times faster both ways, it raises the growth a few cycles later from 0.027 to 0.28, the most of 17 tried that pile up no residue. Over the last 20 of 200 more cycles the mean growth is 0.28 with that haste, and 0.027 without."}}, "rev-vdW-DF2, if every adsorbate crowds every other": {"50 to 150 °C": "no growth of Ni", "175 to 225 °C": "no growth of Ni, with solid NiCl2 favoured", "250 to 300 °C": "no growth of Ni", "325 to 375 °C": "unlimited growth", "400 to 650 °C": "unlimited growth, with solid C favoured"}, "rev-vdW-DF2, if a metal atom can join or leave the film with one halogen, as at a kink": {"50 to 75 °C": "no growth of Ni", "100 to 225 °C": "no growth of Ni, with solid NiCl2 favoured", "250 to 275 °C": "no growth of Ni", "300 °C": "unlimited growth, with solid NiCl2 favoured", "325 to 350 °C": "unlimited growth", "375 to 650 °C": "unlimited growth, with solid C favoured"}}, "one_simulated_cycle": {"about": "Cycle 100 of rev-vdW-DF2's simulation at 325 °C, on each nm². Only the largest amounts are given.", "doses": [{"dose": "NiCl2", "gases_given_off_less_taken_up": {"NiCl2(g)": -0.18, "Cl2(g)": 0.15, "[NiCl2]2(g)": -0.0099}, "left_after_its_purge": {"Cl*": 7.7, "N*": 0.55, "C2*": 0.32}}, {"dose": "(CH3)2NNH2", "gases_given_off_less_taken_up": {"HCl(g)": 0.09, "HCN(g)": 0.027, "(CH3)2NNH2(g)": -0.015, "NiCl2(g)": 0.012}, "left_after_its_purge": {"Cl*": 7.6, "N*": 0.55, "C2*": 0.32}}]}, "simulated_window_up_to_400_°C": {"rev-vdW-DF2": "none", "r²SCAN+rVV10": "none", "optB88-vdW": "none", "RPBE": "none", "agreement": "No functional has one.", "rev-vdW-DF2, if every adsorbate crowds every other": "none", "rev-vdW-DF2, if the steps whose tops weren't found have no barrier": "none", "rev-vdW-DF2, if a metal atom can join or leave the film with one halogen, as at a kink": "none"}}